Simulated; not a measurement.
{"formula": "Pt4Sb", "space_group": "Imma", "property": "orbital make-up of the electronic states", "method": {"name": "r²SCAN, with Löwdin's projections of the states", "program": "our DFT code", "known_error": "In our tests on 61 crystals, our DFT code and VASP agreed within 0.05 eV on a centre and 1 point on a share nine times in ten, but another choice of orbitals often changes a share by 10 to 60% of itself, and typically moves a centre by 0.1 eV, or by 0.3 for an early metal's d and 0.7 for a metal's p."}, "notes": ["Our DFT code projects the states on free atoms' orbitals, made orthogonal by Löwdin's method, and our own script averages over energy, so counts and shares are approximate.", "A shell's centre is the mean energy of the middle 80% of its filled states, over all its element's atoms, and its marks are the means around their 10% and 90% points. Its count includes its share of the bonds, so a formally empty shell has one too.", "Energies are from the Fermi level, and states are counted down to −12 eV, or −17 for Sb 5s and Sb 5p. A shell may have gaps between its marks, so its centre is a mean and needn't be a level. Weight in a distant band can pull a mark far out, and the centre too.", "Densities of states are of both spins, and are converged to about 5%, except beside narrow peaks and in dips. Those at the Fermi level are averaged over about 0.1 eV, so beside a steep edge they take in its tail.", "The rest of the states lies in shells that aren't named, such as most elements' outer s, or in no orbital, as between the atoms. Most metals' empty p shells aren't projected on, so their neighbours' counts and shares take in part of that weight.", "These states are calculated without spin–orbit coupling, which would split Pt 5d and Sb 5p."], "structure": {"cell": {"a": 3.814, "b": 5.602, "c": 15.732}, "sites": [["Pt", "4a", 0, 0, 0], ["Pt", "4e", 0, 0.25, 0.406], ["Pt", "8h", 0, 0.0117, 0.1897], ["Sb", "4e", 0, 0.25, 0.6086]], "relaxed_in": "r²SCAN", "starting_structure": "a calculated one from the Alexandria database"}, "values": {"filled_shells": {"Pt 5d": {"electrons_per_atom": 9.0, "centre_eV": -3.43, "lower_mark_eV": -5.9, "upper_mark_eV": -1.2}, "Sb 5s": {"electrons_per_atom": 1.7, "centre_eV": -10.24, "lower_mark_eV": -12.3, "upper_mark_eV": -1.8}, "Sb 5p": {"electrons_per_atom": 3.0, "centre_eV": -5.67, "lower_mark_eV": -7.8, "upper_mark_eV": -1.7}}, "states_at_the_fermi_level_per_eV_per_atom": 0.5, "mean_states_per_eV_per_atom_in_ranges_from_the_fermi_level": {"−1.5 to 0 eV": 0.79, "−0.3 to 0 eV": 0.63, "0 to 0.3 eV": 0.51, "0 to 1.5 eV": 0.49}, "shares_at_the_fermi_level_percent": {"Pt 5d": 76, "Sb 5p": 8, "Sb 5s": 2, "the rest": 13}, "states_at_the_fermi_level_per_eV_per_atom_of_its_element": {"Pt 5d": 0.48, "Sb 5s": 0.053, "Sb 5p": 0.21}}, "ground_state": {"method": "r²SCAN", "program": "our DFT code", "energy_above_hull_meV_per_atom": 114, "magnetic_order": "none"}, "notes_on_the_results": {"notes": ["Within 1.5 eV of the Fermi level the density of states, per eV and atom and averaged over about 0.1 eV, is highest (1.57) at the lower end of that range. Within 1.5 eV of the Fermi level it is lowest (0.35) at the upper end of that range."]}, "run_times": {"this_property": ["Our DFT code, r²SCAN single point with density of states (10 atoms, 10×10×10 k-mesh, 18×18×18 k-mesh for the density of states): 2.0 min on 16 vCPUs (Intel Xeon)."]}}